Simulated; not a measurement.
{"formula": "C11H10CuN4O5", "space_group": "P-1", "property": "refractive index and optical absorption", "method": {"name": "r²SCAN+rVV10 by independent particles, moved to HSE06's gap, without excitons, local fields, phonons or spin–orbit coupling", "program": "dft", "known_error": "We have no test on magnets, and in our tests on 54 other crystals with direct gaps over 1.2 eV, it missed the refractive index measured below the gap by 3% on average."}, "notes": ["The onsets share the error of HSE06's gap. In our tests on nine magnetic oxides of copper, HSE06's gap was always wider than the measured one, by 1.4 eV on average.", "Coordinates of k are in the reciprocal axes of the conventional cell.", "The remaining notes are on the crystal's structure and ground state.", "r²SCAN binds monovalent Cu in oxides too weakly against divalent Cu and the metal, by about 0.1 eV for each Cu atom in our test against measurement. So it makes Cu₂O unstable against CuO and Cu, though the real one is stable.", "Without a U, the gap in r²SCAN+rVV10 of a compound with moments on an open d shell can be several times too narrow.", "r²SCAN+rVV10 can choose the wrong magnetic order, or give one to a crystal that really has none."], "caution": "Some of these results are doubtful; see the notes after them.", "structure": {"cell": {"a": 7.25, "b": 7.845, "c": 11.407, "alpha": 80.35, "beta": 88.65, "gamma": 63.17}, "sites": [["Cu", "2i", 0.084, 0.1346, 0.2708], ["C", "2i", 0.0049, 0.8635, 0.1789], ["C", "2i", 0.1006, 0.2411, 0.8373], ["C", "2i", 0.1758, 0.8774, 0.1074], ["C", "2i", 0.1864, 0.3717, 0.3891], ["C", "2i", 0.1866, 0.0232, 0.6591], ["C", "2i", 0.2104, 0.8922, 0.5709], ["C", "2i", 0.2557, 0.2321, 0.7604], ["C", "2i", 0.2657, 0.4925, 0.4136], ["C", "2i", 0.2995, 0.1241, 0.6691], ["C", "2i", 0.3643, 0.3232, 0.2172], ["C", "2i", 0.4052, 0.5149, 0.3352], ["O", "2i", 0.1031, 0.7978, 0.5927], ["O", "2i", 0.162, 0.6144, 0.8596], ["O", "2i", 0.2396, 0.7873, 0.0239], ["O", "2i", 0.2451, 0.9867, 0.1411], ["O", "2i", 0.3239, 0.8811, 0.4875], ["N", "2i", 0.0419, 0.0314, 0.7347], ["N", "2i", 0.2317, 0.287, 0.2923], ["N", "2i", 0.4052, 0.2502, 0.117], ["N", "2i", 0.4573, 0.4309, 0.2398], ["H", "2i", 0.0643, 0.3279, 0.9069], ["H", "2i", 0.0826, 0.338, 0.4469], ["H", "2i", 0.1672, 0.6641, 0.9318], ["H", "2i", 0.2255, 0.5646, 0.49], ["H", "2i", 0.2966, 0.5915, 0.8269], ["H", "2i", 0.3426, 0.3094, 0.7737], ["H", "2i", 0.3574, 0.1509, 0.1045], ["H", "2i", 0.4201, 0.114, 0.6083], ["H", "2i", 0.4788, 0.6031, 0.3516], ["H", "2i", 0.5188, 0.2595, 0.0664]], "relaxed_in": "r²SCAN+rVV10", "starting_structure": "a measured one from the Crystallography Open Database"}, "values": {"refractive_index_at_long_wavelengths": 1.77, "electronic_permittivity": 3.14, "refractive_index_at_589_nm": 1.81, "refractive_index_at_589_nm_by_polarisation": {"at 63° from c": 1.5, "at 31° from a": 1.91, "at 28° from c": 1.98}, "birefringence_at_long_wavelengths": 0.443, "birefringence_at_589_nm": 0.483, "abbe_number": 27, "onset_of_direct_absorption_at_1_per_μm_eV": 3.76, "onset_above_band_gap_eV": 0.09, "onset_of_direct_absorption_at_10_per_μm_eV": 4.51, "direct_absorption_at_589_nm_per_μm": 0, "efficiency_of_an_ideal_solar_cell_0.5_μm_thick_by_direct_absorption_percent": 0.2}, "ground_state": {"method": "r²SCAN+rVV10", "program": "dft", "energy_above_hull_meV_per_atom": 182, "magnetic_order": "antiferromagnetic", "kind_of_order_is_decided_in_this_method": false}, "notes_on_the_results": {"notes": ["Every transition is moved up by 1.87 eV, which makes the least direct gap 3.69 eV, as in HSE06. That is also its band gap, to within 0.02 eV.", "The transition across r²SCAN+rVV10's least direct gap, at the zone-boundary point k = (0.5, 0.5, 0.5), is forbidden or nearly so: its Kane energy 2|p|²/m is under 0.01 eV. The first transition at that point whose mean Kane energy is 1 eV or more lies 2.86 eV higher.", "Some polarisation reaches 1 per μm at 3.70 eV, but from 3.83 to 4.07 eV none does, and only at 4.56 eV do they all. The first polarisation lies at 39° from c and the last at 11° from b, 34° apart. In between, the strongest absorption falls back to 0.00 per μm, at 3.92 eV.", "Up to 11 eV, the mean ε₂, smoothed by 0.1 eV, has 5 peaks, of which the lowest in energy and the most prominent are 0.83 at 4.6 eV, 1.9 at 5.0 eV, 6.1 at 6.7 eV and 1.8 at 9.4 eV.", "The shift exceeds the gap that it corrects, so the strength of the absorption near the edge is uncertain. Where that absorption is strong, the index is uncertain too, even at long wavelengths. In a magnet one shift for all transitions is crude, and those within an ion's own shell, which colour many such crystals, are missing. Local fields, which are strong in a molecule or a molecular ion, would lower the index most along its bonds, and can halve the birefringence, though they hardly changed a carbonate's.", "A weaker band lies below the main absorption, and the onset at 1 per μm may be either's.", "The remaining notes are on the crystal's structure and ground state.", "Its volume ends 6% smaller than in the measured structure from which it began. The calculation leaves out thermal and zero-point expansion.", "The magnetic order is undecided, since the lowest states are too close to rank with confidence.", "The gap depends on the order: in r²SCAN+rVV10 and on the same k-points, another state, with a net moment of 1.0 μB per formula unit, has a gap that is 0.05 eV narrower."]}, "run_times": {"this_property": ["HSE06 single point with band energies (62 atoms, 18 k-points, bands at 6 k-points, spin-polarised): 2.6 min on 32 vCPUs (Intel Xeon).", "r²SCAN+rVV10 single point with independent-particle optics (62 atoms, 75 k-points, 266 bands, k·p interpolation between the k-points, spin-polarised): 3.4 min on 16 vCPUs (AMD EPYC).", "r²SCAN+rVV10 single point with independent-particle optics (62 atoms, 75 k-points, 1 k-point for the optics, 79 empty bands, spin-polarised): 3.0 min on 16 vCPUs (AMD EPYC).", "Together these used 3.1 vCPU-hours."]}}